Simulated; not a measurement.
{"guest": "Mg", "face": "Ru(10-15)", "about": "Mg in place of Ru, from the face inwards. That bears on whether it gathers at the face of a growing film of Ru, or is buried in it. The face was cut from the crystal with a = 2.71, c = 4.28 Å. It has narrow (0001) terraces, between steps of both close-packed sorts.", "method": "Plane-wave PAW DFT in VASP 6.6.1, with its usual datasets at 450 eV. rev-vdW-DF2 made the structures, from the proposals of the learned potential PET-MAD. RPBE, BEEF-vdW and r²SCAN+rVV10 are single points on those, with all lengths scaled to each one's own lattice. The face is an ideal one, in a small cell with no other defect, and energies are electronic unless they say otherwise. The slab is Ru78, 9.6 Å thick with its lowest 21 atoms held, in a cell of 1.01 nm² by 23.3 Å. Its k-mesh is 2×3 shifted for structures and 3×4 shifted for energies, which are extrapolated from a Gaussian smearing of 0.2 eV, and have a dipole correction. The slab's runs have no spin, and each state was tested for a magnet from one start in rev-vdW-DF2. Against rev-vdW-DF2's, lengths are +0.9% in RPBE, +0.8% in BEEF-vdW, -0.3% in r²SCAN+rVV10. The guest is counted from solid Mg, and the atom that it replaces from solid Ru.", "search": "One Ru atom was replaced in each of 4 of its planes. At each site, PET-MAD relaxed 32 starts up to 1.5 Å off the site, and DFT the lowest one or two that stayed within 2.4 Å of it and left the other atoms on theirs. Any structure in which whole planes of the film had slid was set aside, even if lower, since these values are for the unfaulted film. The guest may be lower between the atoms, on top of the face, or where a neighbour has filled the site, none of which is sought here, and nor is any barrier.", "known_errors": ["Our check against measurements, mostly quoted ones, had only lone atoms in pure metals, with no halogen and only two on a lattice site. It added the interstitials' zero-point energies. For the deepest H's energy against the enthalpy of solution in the bulk, in 14 cases (H), rev-vdW-DF2 was off by a mean 0.11 eV (24% of their mean size), and by 21% in the changes between them, which met our mark. The first figure is 42% in RPBE, 52% in BEEF-vdW and 23% in r²SCAN+rVV10. For the face's state against the deepest, beside the enthalpy of segregation, in 15 cases (C, S, Si and H), rev-vdW-DF2 was off by a mean 0.29 eV (23% of their mean size), and by 56% in the changes between them, which missed our mark. The first figure is 25% in RPBE, 25% in BEEF-vdW and 30% in r²SCAN+rVV10. Those on a lattice site were off by 0.70 eV (50%) and 0.75 eV (79%), against measurements that we had marked beforehand as weak.", "In random samples, the differences between a case's states and tops moved by a mean 0.01 eV (1% of their mean size) and at most 0.10 eV, in 174 cases, with two more k-points each way in rev-vdW-DF2. Lone atoms' formation energies then moved by a mean 0.01 eV (1% of their mean size) and at most 0.14 eV, in 171 cases. The Bader charges' grid wasn't tested.", "Our DFT code, a second code with its own datasets, differed on the energies between states and tops by a mean 0.02 eV (1% of their mean size) and at most 0.14 eV, in 122 cases, and in r²SCAN+rVV10 by a mean 0.02 eV (1% of their mean size) and at most 0.15 eV, in 122 cases. It didn't repeat the formation energies.", "On lattice sites, a larger slab moved those differences in rev-vdW-DF2 by a mean 0.11 eV (13% of their mean size) and at most 0.53 eV, in 18 cases, and the formation energies by a mean 0.09 eV (5% of their mean size) and at most 0.59 eV, in 20 cases.", "Between the atoms, a larger slab moved those differences in rev-vdW-DF2 by a mean 0.08 eV (4% of their mean size) and at most 0.37 eV, in 9 cases, and the formation energies by a mean 0.05 eV (4% of their mean size) and at most 0.20 eV, in 9 cases.", "With three times the starts, on the same potential, 1 of 119 states and 1 of 15 tops were new or over 0.05 eV lower."], "sites": [{"site_under_the_outermost_atoms_Å": 0.0, "the_guest_lies": "in the site", "formation_energy_eV": {"rev-vdW-DF2": -1.48, "RPBE": -1.19, "BEEF-vdW": -1.29, "r²SCAN+rVV10": -1.48, "range": "0.29 eV, 21% of their mean size", "signs": "agree"}, "energy_over_that_at_3.9_Å_eV": {"rev-vdW-DF2": -1.95, "RPBE": -1.63, "BEEF-vdW": -1.7, "r²SCAN+rVV10": -1.96, "range": "0.33 eV, 18% of their mean size", "signs": "agree"}, "in_rev-vdW-DF2": {"move_off_the_site_Å": 0.41, "height_over_the_clean_face's_outermost_atoms_Å": 0.4, "nearest_neighbours_Å": {"Ru": [2.82, 2.82, 2.82, 2.82, 2.91, 2.91, 2.91]}, "bader_charge_e": 1.32, "largest_move_of_a_film_atom_Å": 0.08, "it_and_its_neighbours_Å": "Mg 0.00 0.00 0.40; Ru -0.18 2.78 -0.01; Ru 0.42 -2.76 -0.01; Ru -1.57 1.19 -1.62; Ru -1.28 -1.50 -1.62; Ru 2.42 -1.12 -0.76; Ru 2.13 1.62 -0.76; Ru 0.78 0.09 -2.41"}}, {"site_under_the_outermost_atoms_Å": 0.8, "the_guest_lies": "in the site", "formation_energy_eV": {"rev-vdW-DF2": -0.92, "RPBE": -0.73, "BEEF-vdW": -0.8, "r²SCAN+rVV10": -0.9, "range": "0.19 eV, 23% of their mean size", "signs": "agree"}, "energy_over_that_at_3.9_Å_eV": {"rev-vdW-DF2": -1.39, "RPBE": -1.17, "BEEF-vdW": -1.21, "r²SCAN+rVV10": -1.38, "range": "0.22 eV, 17% of their mean size", "signs": "agree"}, "in_rev-vdW-DF2": {"move_off_the_site_Å": 0.65, "height_over_the_clean_face's_outermost_atoms_Å": -0.17, "nearest_neighbours_Å": {"Ru": [2.76, 2.76, 2.78, 2.78, 2.84, 2.84, 3.05, 3.12, 3.12]}, "bader_charge_e": 1.4, "largest_move_of_a_film_atom_Å": 0.08, "it_and_its_neighbours_Å": "Mg 0.00 0.00 -0.17; Ru 2.11 -1.17 -1.52; Ru 1.81 1.59 -1.52; Ru -2.55 1.08 -0.04; Ru -2.26 -1.61 -0.04; Ru -0.01 -2.78 -0.76; Ru -0.60 2.71 -0.76; Ru 0.44 0.05 -3.20; Ru -1.55 -1.51 -2.42; Ru -1.84 1.14 -2.42"}}, {"site_under_the_outermost_atoms_Å": 2.3, "the_guest_lies": "in the site", "formation_energy_eV": {"rev-vdW-DF2": 0.34, "RPBE": 0.34, "BEEF-vdW": 0.27, "r²SCAN+rVV10": 0.3, "range": "0.07 eV, 22% of their mean size", "signs": "agree"}, "energy_over_that_at_3.9_Å_eV": {"rev-vdW-DF2": -0.14, "RPBE": -0.1, "BEEF-vdW": -0.14, "r²SCAN+rVV10": -0.18, "range": "0.08 eV, 57% of their mean size", "signs": "agree"}, "in_rev-vdW-DF2": {"move_off_the_site_Å": 0.07, "height_over_the_clean_face's_outermost_atoms_Å": -2.35, "nearest_neighbours_Å": {"Ru": [2.61, 2.61, 2.64, 2.64, 2.64, 2.68, 2.74, 2.74, 2.76, 2.76, 2.78, 2.78]}, "bader_charge_e": 1.5, "largest_move_of_a_film_atom_Å": 0.11, "it_and_its_neighbours_Å": "Mg 0.00 0.00 -2.35; Ru 0.16 -1.38 -0.15; Ru -0.15 1.38 -0.14; Ru 2.17 0.23 -0.87; Ru -1.60 1.21 -4.07; Ru -1.30 -1.53 -4.07; Ru 0.77 0.08 -4.92; Ru 2.10 1.60 -3.08; Ru 2.39 -1.12 -3.09; Ru -0.25 2.75 -2.30; Ru 0.35 -2.74 -2.30; Ru -2.03 -1.62 -1.37; Ru -2.34 1.14 -1.37"}}, {"site_under_the_outermost_atoms_Å": 3.9, "the_guest_lies": "in the site", "formation_energy_eV": {"rev-vdW-DF2": 0.48, "RPBE": 0.44, "BEEF-vdW": 0.41, "r²SCAN+rVV10": 0.48, "range": "0.07 eV, 15% of their mean size", "signs": "agree"}, "in_rev-vdW-DF2": {"move_off_the_site_Å": 0.05, "height_over_the_clean_face's_outermost_atoms_Å": -3.83, "nearest_neighbours_Å": {"Ru": [2.67, 2.72, 2.72, 2.73, 2.73, 2.74, 2.74, 2.75, 2.75, 2.75, 2.76, 2.76]}, "bader_charge_e": 1.5, "largest_move_of_a_film_atom_Å": 0.11, "it_and_its_neighbours_Å": "Mg 0.00 0.00 -3.83; Ru 2.22 0.24 -2.36; Ru -1.34 -1.51 -5.65; Ru -1.64 1.19 -5.65; Ru -0.17 1.36 -1.47; Ru 0.12 -1.37 -1.47; Ru -2.39 1.11 -3.09; Ru -2.09 -1.60 -3.09; Ru 0.71 0.08 -6.49; Ru 2.36 -1.13 -4.69; Ru 2.07 1.61 -4.69; Ru -0.32 2.74 -3.87; Ru 0.28 -2.75 -3.87"}}], "run_times": ["rev-vdW-DF2 single points on a crystal at several volumes in VASP, 2 runs (2 atoms): 370 to 495 s each on 16 vCPUs (AMD EPYC).", "RPBE single points on a crystal at several volumes in VASP, 2 runs (2 atoms): 32 to 45 s each on 16 vCPUs (AMD EPYC).", "BEEF-vdW single points on a crystal at several volumes in VASP, 2 runs (2 atoms): 384 to 449 s each on 16 vCPUs (AMD EPYC).", "r²SCAN+rVV10 single points on a crystal at several volumes in VASP, 2 runs (2 atoms): 132 to 168 s each on 16 vCPUs (AMD EPYC).", "a search with the learned potential PET-MAD, 5 runs (78 atoms): 57 to 94 s each on 16 vCPUs (AMD EPYC, Intel Xeon).", "rev-vdW-DF2 relaxation of a slab in VASP, with the learned potential PET-MAD choosing the steps, 6 runs (78 atoms): 2,031 to 2,820 s each on 16 vCPUs (AMD EPYC, Intel Xeon).", "rev-vdW-DF2 single point on a slab in VASP, with Bader's charges by critic2, 5 runs (78 atoms): 1,188 to 2,054 s each on 16 vCPUs (AMD EPYC, Intel Xeon).", "RPBE, BEEF-vdW and r²SCAN+rVV10 single points on a slab in VASP, 5 runs (78 atoms): 5,434 to 11,626 s each on 16 vCPUs (AMD EPYC, Intel Xeon).", "rev-vdW-DF2 test for spin in VASP, 5 runs (78 atoms): 2,540 to 8,483 s each on 16 vCPUs (AMD EPYC)."]}